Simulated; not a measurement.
{"formula": "BaIrIn5", "space_group": "P4/mmm", "property": "optical response and colour of a metal", "method": {"name": "r²SCAN", "program": "dft", "known_error": "In our tests on 21 metals, its reflectance near 633 nm missed the measured one by 4 percentage points in the median, but by 19 to 28 in copper, TiN and AuAl₂, and in an earlier test by 38 in VN."}, "notes": ["The spectrum is that of independent particles, without local fields or spin–orbit coupling. The free electrons' damping isn't calculated, but taken as 0.1 eV. The transitions between bands are smeared by 0.1 eV, and their lifetimes, which would smooth peaks and dips, are left out.", "A reflectance is a flat surface's at normal incidence, and the colour is that of its mirror reflection in daylight. They and ε are means over polarisations. The film is free-standing and has that mean ε, and the sunlight is AM1.5G. The sphere is far smaller than the wavelength, and a value for a range is a mean over photon energy.", "The lowest plasmon is taken as the first energy at which ε₁ rises through zero with an ε₂ under 2, or under 5 if that zero is sharp. The strongest peak of energy loss can lie far higher. Over 8 eV ε₁ often grazes zero, so the plasmon can be many eV wide, and another zero could have counted. Its energy hasn't been tested against measurement."], "structure": {"cell": {"a": 4.803, "c": 7.864}, "sites": [["Ba", "1a", 0, 0, 0], ["Ir", "1b", 0, 0, 0.5], ["In", "1c", 0.5, 0.5, 0], ["In", "4i", 0, 0.5, 0.3139]], "relaxed_in": "r²SCAN", "starting_structure": "a calculated one from the Alexandria database"}, "values": {"unscreened_plasma_energy_of_free_electrons_eV": 4.62, "least_unscreened_plasma_energy_over_polarisations_eV": 4.33, "polarisation_of_plasmon_and_onset": "none, as they are those of the mean ε", "lowest_plasmon_eV": 11.52, "interband_onset_eV": null, "reflectance_percent": {"450 nm": 53, "550 nm": 63, "633 nm": 67, "650 nm": 67}, "permittivity_at_633_nm": {"ε1": -9.6, "ε2": 21}, "interband_ε2": {"0.5 eV": 33, "0.75 eV": 35, "1 eV": 36, "1.25 eV": 37, "1.5 eV": 31, "2 eV": 19, "3 eV": 11, "5 eV": 5.6}, "plasmonic_quality_−ε1/ε2_at_633_nm": 0.47, "colour_CIELAB": {"L*": 83, "a*": 1, "b*": 8, "C*": 8}, "sunlight_absorbed_by_an_opaque_piece_percent": 37, "daylight_through_a_10_nm_film_percent": 26, "width_of_hyperbolic_range_eV": 0.0, "absorption_of_a_small_sphere_in_water_um2_per_um3": {"400 to 700 nm": 19, "700 to 1350 nm": 4.3}, "mean_interband_ε2_from_800_to_2500_nm": 35}, "ground_state": {"method": "r²SCAN", "program": "dft", "energy_above_hull_meV_per_atom": 93, "magnetic_order": "none"}, "notes_on_the_results": {"notes": ["The free electrons' plasma energy is 4.62 eV (4.8 across c and 4.3 along c). With the transitions between bands, the lowest plasmon lies at 11.52 eV, where the mean ε₁ rises through zero and ε₂, with the free electrons' part, is 0.48.", "The mean ε₂ of the transitions between bands is already over 1 at 0.3 eV, the lowest energy that is looked at, so no onset is given. A clear window, in which it stays under 1 just above the plasmon, is looked for only where the plasmon lies under 5 eV.", "At 633 nm, depending on the polarisation, it reflects 69% across c and 62% along c, a contrast of 6 points by the unrounded values.", "The absorption of a small sphere of it in water has no strong, clear peak between 0.5 and 5 eV, but rises to 91 μm² per μm³ by 5 eV. The sphere's plasmon needs ε₁ near −3.5 and a small ε₂.", "From 0.76 eV to 1.23 eV, ε₁ is negative for one polarisation and positive for another, and that is the widest of several such stretches. But to count as hyperbolic it has to be larger in size than ε₂ in both, and no such range is 0.05 eV wide. Within that stretch it comes nearest at 0.91 eV, where ε is −4.7 + 37i across c and 4.8 + 40i along c."]}, "run_times": {"this_property": ["r²SCAN single point with independent-particle optics (7 atoms, 384 k-points, 192-point k-mesh for the optics, 109 bands, k·p interpolation between the k-points): 75 s on 4 vCPUs (Intel Xeon)."]}}